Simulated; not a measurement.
{"formula": "BiCoSe", "space_group": "P2_13", "property": "point defect", "of": {"defect": "Cl on Se's site"}, "method": {"name": "r²SCAN supercell at one k-point, searched from several starting structures in PBEsol, corrected for its size, and set against HSE06's band edges", "program": "VASP 6.6.1, with our DFT code for the band edges and the permittivity, and pydefect 0.10.1 for the correction"}, "notes": ["Only the nearest neighbours are listed, so longer bonds may be left out. HSE06 may make the gap of a non-magnetic compound of Co far too wide, as it does pyrite's by over 1 eV, so levels may lie nearer one edge or both than is given. The edges' error also passes into the formation energies of charged states, and of those with a shallow or localised carrier.", "The remaining notes are on the crystal's structure and ground state.", "Without spin–orbit coupling, the gap in r²SCAN of a compound of Pb, Bi or Po can be far wider than the real one, as it is in PbTe and Bi₂Te₃.", "With spin–orbit coupling a gap in r²SCAN is usually too narrow, so it needn't be nearer the real one than the gap without.", "r²SCAN puts the magnetic metals Cr, Fe and Co too low in energy beside many of their compounds, so this crystal's energy above the hull may be too high."], "caution": "Some of these results are doubtful; see the notes after them.", "values": {"host_band_gap_eV": 0.82, "stable_charges": [1, 0], "transition_levels": [{"charges": "+1/0", "above_valence_band_eV": 0.79, "below_conduction_band_eV": 0.03, "kind": "shallow donor"}], "formation_energy_with_fermi_level_at_valence_band_top_eV": {"+1": 0.6, "0": 1.39}, "formation_energy_with_fermi_level_in_mid_gap_eV": 1.01, "growth_for_these_energies": {"favours_the_defect": "most", "chemical_potentials_from_elements_at_0_K_eV": {"Cl": -1.6, "Se": -0.72}, "in_equilibrium_with": ["the phases into which the crystal would decompose, in its place", "elemental Bi", "solid Bi₂Se₃ from the Materials Project", "solid BiSeCl from the Materials Project"]}}, "structure": {"cell": {"a": 6.133}, "sites": [["Bi", "4a", 0.3658, 0.3658, 0.3658], ["Co", "4a", 0.0172, 0.0172, 0.0172], ["Se", "4a", 0.6257, 0.6257, 0.6257]], "relaxed_in": "r²SCAN", "starting_structure": "a calculated one from the Alexandria database"}, "ground_state": {"method": "r²SCAN", "program": "our DFT code", "energy_above_hull_meV_per_atom": 115, "magnetic_order": "none"}, "notes_on_the_results": {"notes": ["Charges from +1 to −1 were calculated, in a supercell of 48 atoms whose images lie 10.6 Å apart. There, at one mean-value k-point, away from Γ, VASP relaxed ten defect structures with PBEsol, and then, with r²SCAN, the best at each charge that the defect held. A relaxation stops, often at its first step in the second functional, once it is predicted to gain under 4 meV more in the first or 8 meV in the second, and that gain is counted. One that runs out of steps may have up to 50 meV left. The size correction (after Kumagai and Oba) uses a static permittivity of 35, from our DFT code's perturbation theory with r²SCAN. That functional gives this crystal a direct gap of only 0.54 eV, so the permittivity is a rough one, from a coarse k-mesh that avoids the points of high symmetry.", "Aligned by the mean electrostatic potential, HSE06's valence-band top lies 0.29 eV below r²SCAN's, and its conduction-band bottom 0.16 eV above r²SCAN's, whose gap is 0.37 eV with the supercell's settings. These values leave out spin–orbit coupling, which narrows the ground state's gap by 0.11 eV. Unless it is said below, a deep level stays put while those edges move, so its depth changes by that edge's shift.", "The level (+1/0) is shallow: no deeper state of its electron was found by a search that began in PBEsol, and a hydrogen-like model with a calculated band mass of 3.1 free-electron masses binds it by roughly 0.035 eV.", "At a charge of +1, it has 3 Co at 2.46 to 2.52 Å and 1 Bi at 2.87 Å, where Se had 3 Co at 2.45 Å and 1 Bi at 2.76 Å.", "These energies put the crystal 115 meV per atom above its competing phases of other formulas, so it is taken as level with them, which narrows the chemical potentials' range or fixes them.", "This method can miss carriers that trap themselves on low-spin Co in its oxides, so it may miss one on Co here, and a shallow level may in truth be deep. At a charge of −1 the extra electrons spread widely from each of the search's usual starting structures that settled in PBEsol, whose conduction band lies too low. So four distorted starting structures were relaxed again at a k-point where that band lies 0.12 eV higher. None gave a settled structure with those electrons localised in the gap. A DX centre isn't ruled out.", "Cl₂ is taken as no richer than at 1000 K and 1 bar, and all else is at 0 K. No growth is in equilibrium with so unstable a crystal. Its own atoms' chemical potentials are on average 0.12 eV higher than those that are used, and one element's may be many times that, which would shift the formation energies, but not the levels.", "The remaining notes are on the crystal's structure and ground state.", "Learned potentials relaxed some other structures of this formula and put them higher, and DFT didn't calculate them, so one may still be lower."], "on_the_method": {"known_error": "Twenty donors' levels were 0.15 eV from measured ones on average, but the seven deeper than 0.1 eV were 0.4 off and the worst 1.4; formation energies were 0.5 eV off for Schottky and Frenkel pairs, nearly all in halides, and a like calculation of neutral oxygen vacancies was 0.8 eV off."}}, "run_times": {"this_property": ["Our DFT code, HSE06 single point with band energies (12 atoms, 54 k-points, bands at 3 k-points): 2.3 min on 16 vCPUs (Intel Xeon).", "Our DFT code, HSE06 single point (12 atoms, 54 k-points): 58 s on 16 vCPUs (Intel Xeon).", "Our DFT code, r²SCAN single point with band energies (12 atoms, 5×5×5 k-mesh, bands at 4 k-points): 24 s on 4 vCPUs (Intel Xeon).", "Our DFT code, r²SCAN DFPT permittivity and Born charges with their ground state (12 atoms, 32 k-points): 28 min on 4 vCPUs (Intel Xeon).", "Our DFT code, r²SCAN DFPT Γ-point phonons with their ground state (12 atoms, 32 k-points): 23 min on 16 vCPUs (Intel Xeon).", "pydefect, finite-size charge corrections, 9 runs: 2 to 3 s each on 4 vCPUs (AMD EPYC), summing to 19 s.", "Its runs, timed or not, include those on the perfect crystal, and any on an element, but not those behind its hull of competing phases."]}}